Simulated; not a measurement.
{"formula": "ZnCoP2O7", "space_group": "C2", "property": "Bader charges", "method": {"name": "r²SCAN+U (U = 2.3 eV on Co), with Bader's analysis of the density", "program": "our DFT code", "known_error": "In our tests on over 100 crystals, our DFT code's and VASP's mean charges of an element differed by 0.01 e in the median, and by about 0.3 e at most, in perchlorates, where our DFT code's match a calculation with all the electrons."}, "notes": ["Sites are numbered by element in the order of the structure's list, and are given only where an element's atoms differ by 0.05 e or more.", "A Bader charge is not an oxidation state: in a salt it's usually smaller, and in an alloy it also counts how the atoms share the space.", "Our own script averages the atoms' charges, and gives any maximum of the density on a bond between two like atoms of a non-metal or metalloid to those atoms.", "The remaining notes are on the crystal's structure and ground state.", "In our tests on oxides, the gap in r²SCAN with a U missed measured ones by 0.5 eV on average, and was about as often too wide as too narrow.", "r²SCAN+U can choose the wrong magnetic order, or give one to a crystal that really has none."], "caution": "The crystal's structure or ground state is in some doubt; see the notes after the results.", "values": {"mean_charges_e": {"Zn": 1.47, "Co": 1.5, "P": 3.9, "O": -1.54}, "charges_of_unlike_sites_e": {"O1": -1.64, "O2": -1.52, "O3": -1.53, "O4": -1.52}, "mean_basin_volumes_Å3": {"Zn": 9.4, "Co": 9.8, "P": 2.7, "O": 13.4}}, "structure": {"cell": {"a": 6.539, "b": 8.3, "c": 4.505, "beta": 103.86}, "sites": [["Zn", "2a", 0, 0, 0], ["Co", "2a", 0, 0.3804, 0], ["P", "4c", 0.2172, 0.6921, 0.4073], ["O", "2b", 0, 0.6978, 0.5], ["O", "4c", 0.1203, 0.1905, 0.2869], ["O", "4c", 0.2237, 0.539, 0.2247], ["O", "4c", 0.2266, 0.8438, 0.2194]], "relaxed_in": "r²SCAN+U (U = 2.3 eV on Co)", "starting_structure": "a calculated one from the Open Quantum Materials Database"}, "ground_state": {"method": "r²SCAN+U", "program": "our DFT code", "energy_above_hull_meV_per_atom": 12, "magnetic_order": "antiferromagnetic"}, "notes_on_the_results": {"notes": ["The remaining notes are on the crystal's structure and ground state.", "The crystal lies 12 meV per atom above another structure of this formula, one from the Materials Project in space group P2_1/c."]}, "run_times": {"this_property": ["Our DFT code, r²SCAN+U single point with Bader charges (22 atoms, 180 k-points, spin-polarised): 37 s on 16 vCPUs (AMD EPYC)."]}}